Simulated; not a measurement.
{"step": "AlH(Cp)* → AlH* + (Cp)*", "abbreviations": {"Cp": "cyclopentadienyl, C5H5"}, "face": "Al₃Sc(111)", "about": "Part of a network of reactions for the thermal atomic layer deposition of Al3Sc on itself. The slab was cut from the crystal at rev-vdW-DF2's lattice (a = 4.094 Å), and is 7.3 Å thick, with its lowest 50% of atoms held and Al and Sc outermost. In rev-vdW-DF2 it had the lowest surface energy of 9 endings of 5 low-index faces that aren't polar, each in its smallest cell, at chemical potentials midway between those of the film's equilibria with its two neighbouring solids. In rev-vdW-DF2's tests of this slab with Cl, CO and an adatom, a finer k-mesh than the energies' moved an energy of adsorption by up to 0.03 eV (2.3%), a wider cell (where the site was the same) by 0.04 eV (2.8%), and more held layers by 0.11 eV (7.6%), where the percentages are of those energies' mean size.", "method": "Plane-wave PAW DFT in our DFT code. rev-vdW-DF2 made the structures and vibrations, from starts that learned potentials proposed, and r²SCAN+rVV10, optB88-vdW and RPBE are single points on those structures. optB88-vdW is close kin to rev-vdW-DF2, so their agreement shows little, and RPBE has no dispersion, so it binds large fragments too weakly. A star marks what is adsorbed. Each fragment is alone in its cell on a clean face, where a film that grows is crowded and rough. Energies are electronic, with no zero-point energy unless they say so. The slab is Al48Sc16, with its lowest 32 atoms held, in a cell of 1.16 nm² by 25 Å, with a dipole correction. Its k-mesh is 2×2 shifted for structures and 3×3 shifted for energies, which are extrapolated from a Gaussian smearing of 0.2 eV. Each energy had a search for lower electronic states. rev-vdW-DF2's also tested for a magnet, and the other methods have spin only where it found one. Wavenumbers are with the slab held still, so by the reduced mass the stretch of a bond to one of its atoms is too low, by up to about half where that atom is much the lighter. Reactants and products are each at their lowest found, and apart, from runs that aren't among those timed here. Atoms count as bonded within 1.22 times the sum of their covalent radii plus 0.1 Å, and hollows of different stacking aren't told apart.", "search": "The learned potential PET-MAD began 64 scans, and refined the lowest, which it also tried at 24 other places. Another learned potential climbed from 32 copies of the lowest tops. DFT tried 2 of the lowest paths, and a lower one may exist. Moves between sites and conformers are taken to be faster than the step. One calculator jumped between all these structures, which is the likely cause of any warning on its trajectory's energy.", "known_errors": ["Against 15 barriers of small molecules on Ru, Rh, Ir and NiAl, derived from measurements (three are those of functionals that match molecular beams, one of them RPBE), the mean absolute error was 0.41 eV (46% of the mean size) in rev-vdW-DF2, 0.50 (55%) in r²SCAN+rVV10, 0.35 (39%) in optB88-vdW and 0.16 (18%) in RPBE. On average rev-vdW-DF2 put the 7 from the gas 0.56 eV (77%) too low, the 5 splittings on the surface 0.29 eV (31%) too low and the 3 recombinations 0.28 eV (22%) too high. In rev-vdW-DF2, 29 differences between them of over 0.2 eV (0.87 on average) were 58% off, and 86% had the right sign. So rev-vdW-DF2 missed our pass mark (0.2 eV and 25%, with differences under 50% off and 85% right in sign). RPBE met it. Trends between faces are barely tested. No measured case had a halogen, a precursor or a large ligand, or was on Mo or a silicide.", "In all 26 whole reactions that were checked against tabulated enthalpies (of metal halides, carbonyls and RuO₄), all four methods put the way from the gaseous precursor to the film too far uphill, by a mean 1.6 to 1.9 eV a molecule (47% to 57% of the mean size). Their spread doesn't show this error, and how it's shared among the steps is unknown.", "A random 162 steps were searched again on PET-MAD alone, about three times as hard and from another seed. In rev-vdW-DF2 its top was over 0.1 eV lower (about 14% of a typical barrier) in 24, and that much higher in 11. Only 10 of the lower ones were converged saddles that lead to the products, and those were at most 0.5 eV lower.", "As a test of the program alone, VASP made r²SCAN+rVV10 single points on the same structures for 1099 steps of smaller fragments without spin. Its barriers differed from our DFT code's by a mean 0.004 eV (0.6% of their mean size), and by at most 0.03."], "outcome": "The top is a saddle that was converged on DFT's forces, with a negative curvature along its mode. DFT relaxations from its two sides gave the structures before and after it. Those could stop at 0.05 eV/Å, so either may be a shelf and no true minimum.", "top_above_the_reactants_eV": {"rev-vdW-DF2": 0.58, "r²SCAN+rVV10": 0.62, "optB88-vdW": 0.54, "RPBE": 0.74, "range": "0.20 eV, 32% of their mean size (0.08 eV without RPBE)"}, "reaction_energy_eV": {"rev-vdW-DF2": -0.47, "r²SCAN+rVV10": -0.44, "optB88-vdW": -0.47, "RPBE": -0.09, "range": "0.38 eV, 103% of their mean size (0.03 eV without RPBE)", "signs": "agree"}, "rates": {"about": "By transition-state theory, at kT/h over the highest in free energy of the top and the two sides, with no tunnelling, diffusion or count of equivalent paths. Where two fragments meet, a constant is per site, and is to be multiplied by both coverages. The adsorbate's atoms vibrate harmonically on a rigid slab, with imaginary modes and those under 50 cm⁻¹ raised to that, which understates the entropy of what is loosely bound.", "°C": [200, 300, 400], "forward": {"rev-vdW-DF2_zero_point_change_to_the_top_eV": -0.06, "rev-vdW-DF2_prefactor_over_the_top_at_300_°C_per_s": "3.7e+12", "log10_rate_constant_per_s": {"rev-vdW-DF2": [6.9, 7.9, 8.7], "r²SCAN+rVV10": [6.5, 7.6, 8.4], "optB88-vdW": [7.3, 8.3, 9.0], "RPBE": [5.2, 6.6, 7.5], "range": [2.1, 1.7, 1.5], "range_without_RPBE": [0.8, 0.7, 0.6]}}, "backward": {"rev-vdW-DF2_zero_point_change_to_the_top_eV": -0.03, "rev-vdW-DF2_prefactor_over_the_top_at_300_°C_per_s": "9.9e+12", "log10_rate_constant_per_s": {"rev-vdW-DF2": [2.1, 4.0, 5.4], "r²SCAN+rVV10": [1.9, 3.9, 5.3], "optB88-vdW": [2.4, 4.3, 5.6], "RPBE": [4.4, 5.9, 7.0], "range": [2.5, 2.0, 1.7], "range_without_RPBE": [0.5, 0.4, 0.3]}}}, "in_rev-vdW-DF2": {"apart": {"AlH(Cp)*": "Al to 2 Al and 1 Sc; H to 1 Sc", "AlH*": "Al to 3 Al", "(Cp)*": "C to 1 Sc (×5)"}, "along_the_path": {"before": {"eV_against_the_top_on_the_structures_mesh": -0.32, "parting_Al1–C10_Å": 2.2, "bonded": "Al to 3 Al and 1 Sc; H to 1 Al"}, "top": {"eV_against_the_top_on_the_structures_mesh": 0.0, "parting_Al1–C10_Å": 2.35, "bonded": "Al to 3 Al and 1 Sc; C to 1 Sc"}, "after": {"eV_against_the_top_on_the_structures_mesh": -0.72, "parting_Al1–C10_Å": 3.43, "bonded": "Al to 3 Al; C to 1 Sc (×5)"}}, "at_the_top": {"bonds_to_the_slab_Å": {"Al1–Al(s)": [2.62, 2.62, 3.06], "Al1–Sc(s)": [3.21], "C4–Sc(s)": [2.54]}, "own_bonds_Å": {"C2–C4": 1.42, "C4–C6": 1.42, "Al1–C8": 2.38, "C6–C8": 1.42, "Al1–C10": 2.35, "C2–C10": 1.42, "C8–C10": 1.43, "Al1–H12": 1.6}, "bader_charge_e": -0.44, "bader_charges_e": {"Al1": 0.96, "C2": -0.11, "C4": -0.2, "C6": -0.12, "C8": -0.24, "C10": -0.27}, "work_function_eV": {"clean": 4.43, "with_it": 4.21}, "d_band_centre_of_the_bonded_atoms_when_clean_eV": 1.95, "largest_move_of_a_slab_atom_Å": 0.5, "wavenumbers_cm-1": "61i 47 57 70 124 146 194 213 285 382 547 580 605 714 733 755 812 817 838 844 993 999 1043 1046 1110 1235 1329 1342 1409 1412 1807 3099 3102 3111 3128 3134", "structure_Å": "Al1 0.00 0.00 1.94; C2 -1.94 -2.42 2.97; H3 -1.69 -3.48 2.92; C4 -3.19 -1.83 2.68; H5 -4.10 -2.38 2.40; C6 -3.12 -0.44 2.94; H7 -3.94 0.27 2.87; C8 -1.83 -0.17 3.47; H9 -1.51 0.78 3.91; C10 -1.09 -1.40 3.48; H11 -0.13 -1.57 3.96; H12 1.02 0.61 3.01; Sc(s) -2.40 -1.38 0.30; Al(s) 0.52 -1.50 -0.14; Al(s) -1.03 1.21 -0.14; Al(s) 1.97 1.15 -0.09"}}, "run_times": ["a search for a fragment's poses with the learned potential PET-MAD (76 atoms): 454 s on 16 vCPUs (AMD EPYC).", "a search for a step's saddles with the learned potential PET-MAD (76 atoms): 3,839 s on 16 vCPUs (AMD EPYC).", "rev-vdW-DF2 search for a saddle and its ends in our DFT code, with the learned potential PET-MAD choosing the steps (76 atoms): 649 s on 16 vCPUs (AMD EPYC).", "rev-vdW-DF2 relaxation of a slab in our DFT code (64 atoms): 17 s on 16 vCPUs (AMD EPYC).", "rev-vdW-DF2 single point on a slab in our DFT code, with a search for lower electronic states, 3 runs (64 to 76 atoms): 14 to 118 s each on 16 vCPUs (AMD EPYC).", "r²SCAN+rVV10 single point on a slab in our DFT code, with a search for lower electronic states, 2 runs (64 to 76 atoms): 51 to 59 s each on 16 vCPUs (AMD EPYC).", "optB88-vdW single point on a slab in our DFT code, with a search for lower electronic states, 2 runs (64 to 76 atoms): 23 to 51 s each on 16 vCPUs (AMD EPYC).", "RPBE single point on a slab in our DFT code, with a search for lower electronic states, 2 runs (64 to 76 atoms): 12 to 18 s each on 16 vCPUs (AMD EPYC).", "searches for saddles and their ends with a learned potential, and not DFT (76 atoms): 33 s on one shared H100.", "rev-vdW-DF2 force constants of an adsorbate by finite differences in our DFT code, 2 runs (76 atoms): 351 to 473 s each on 16 vCPUs (AMD EPYC)."]}